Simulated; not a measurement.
{"formula": "CaGeSe2", "space_group": "P4/mmm", "property": "electric field gradients and quadrupole couplings", "method": {"name": "r²SCAN", "program": "dft", "known_error": "In our tests on 74 crystals, 83 quadrupole couplings of various elements lay typically 10% from the measured ones, and within 25% four times in five, though small ones can be far off."}, "notes": ["The gradients are for atoms at rest. Vzz is the tensor's principal value of largest size. A coupling is the size of eQVzz/h, for the isotope's tabulated quadrupole moment Q (Stone, IAEA, INDC(NDS)-0833, 2021). A site's number counts its element's sites in the structure's order."], "caution": "The crystal's structure or ground state is in some doubt; see the notes after the results.", "structure": {"cell": {"a": 4.097, "c": 5.806}, "sites": [["Ca", "1a", 0, 0, 0], ["Ge", "1d", 0.5, 0.5, 0.5], ["Se", "1b", 0, 0, 0.5], ["Se", "1c", 0.5, 0.5, 0]], "relaxed_in": "r²SCAN", "starting_structure": "a calculated one from the Open Quantum Materials Database"}, "values": {"sites": {"Ca": {"Vzz_1e21_V_per_m2": 0.2, "asymmetry": 0.0, "Vzz_axis": "along c (towards a neighbouring Se)", "isotope": "43Ca", "quadrupole_coupling_size_MHz": 0.2, "highest_NQR_line_MHz": 0.043}, "Ge": {"Vzz_1e21_V_per_m2": 0.55, "asymmetry": 0.0, "isotope": "73Ge", "quadrupole_coupling_size_MHz": 2.62, "highest_NQR_line_MHz": 0.437}, "Se1": {"Vzz_1e21_V_per_m2": -22.3, "asymmetry": 0.0}, "Se2": {"Vzz_1e21_V_per_m2": 21.4, "asymmetry": 0.0}}}, "ground_state": {"method": "r²SCAN", "program": "dft", "energy_above_hull_meV_per_atom": 81, "magnetic_order": "none"}, "notes_on_the_results": {"notes": ["The remaining notes are on the crystal's structure and ground state.", "Another structure of this formula, one from Alexandria in space group Pm, lies 42 meV per atom below the crystal.", "At its size, the gap in r²SCAN is typically 20 to 40% too narrow, by our tests, and can be under half the real one."]}, "run_times": {"this_property": ["r²SCAN single point with electric field gradients (4 atoms, 392 k-points): 6 s on 4 vCPUs (AMD EPYC)."]}}